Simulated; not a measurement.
{"formula": "Sc3Ru3GeSi2", "space_group": "P-62m", "property": "orbital make-up of the electronic states", "method": {"name": "r²SCAN, with Löwdin's projections of the states", "program": "our DFT code", "known_error": "In our tests on 61 crystals, our DFT code and VASP agreed within 0.05 eV on a centre and 1 point on a share nine times in ten, but another choice of orbitals often changes a share by 10 to 60% of itself, and typically moves a centre by 0.1 eV, or by 0.3 for an early metal's d and 0.7 for a metal's p."}, "notes": ["Our DFT code projects the states on free atoms' orbitals, made orthogonal by Löwdin's method, and our own script averages over energy, so counts and shares are approximate.", "A shell's centre is the mean energy of the middle 80% of its filled states, over all its element's atoms, and its marks are the means around their 10% and 90% points. Its count includes its share of the bonds, so a formally empty shell has one too.", "Energies are from the Fermi level, and states are counted down to −12 eV, or −17 for Sc 3d, Ge 4s, Ge 4p and Si 3p. A shell may have gaps between its marks, so its centre is a mean and needn't be a level. Weight in a distant band can pull a mark far out, and the centre too.", "Densities of states are of both spins, and are converged to about 5%, except beside narrow peaks and in dips. Those at the Fermi level are averaged over about 0.1 eV, so beside a steep edge they take in its tail.", "The rest of the states lies in shells that aren't named, such as most elements' outer s, or in no orbital, as between the atoms. Most metals' empty p shells aren't projected on, so their neighbours' counts and shares take in part of that weight.", "The d shell of Sc is wide enough to take in part of the neighbours' states, so its weight in the filled states and at the Fermi level can be too high."], "values": {"filled_shells": {"Sc 3d": {"electrons_per_atom": 1.9, "centre_eV": -2.31, "lower_mark_eV": -6.1, "upper_mark_eV": -0.6}, "Ru 4d": {"electrons_per_atom": 7.4, "centre_eV": -2.52, "lower_mark_eV": -4.6, "upper_mark_eV": -1.1}, "Ge 4s": {"electrons_per_atom": 1.3, "centre_eV": -9.98, "lower_mark_eV": -10.7, "upper_mark_eV": -6.1}, "Ge 4p": {"electrons_per_atom": 2.8, "centre_eV": -4.13, "lower_mark_eV": -5.6, "upper_mark_eV": -1.4}, "Si 3p": {"electrons_per_atom": 3.1, "centre_eV": -2.99, "lower_mark_eV": -4.9, "upper_mark_eV": -0.8}}, "states_at_the_fermi_level_per_eV_per_atom": 0.3, "mean_states_per_eV_per_atom_in_ranges_from_the_fermi_level": {"−1.5 to 0 eV": 0.58, "−0.3 to 0 eV": 0.2, "0 to 0.3 eV": 0.4, "0 to 1.5 eV": 0.58}, "shares_at_the_fermi_level_percent": {"Ru 4d": 49, "Sc 3d": 28, "Si 3p": 14, "Ge 4p": 2, "Ge 4s": 1, "the rest": 6}, "states_at_the_fermi_level_per_eV_per_atom_of_its_element": {"Sc 3d": 0.25, "Ru 4d": 0.44, "Ge 4s": 0.024, "Ge 4p": 0.056, "Si 3p": 0.18}}, "structure": {"cell": {"a": 6.888, "c": 3.443}, "sites": [["Sc", "3f", 0.404, 0, 0], ["Ru", "3g", 0.7425, 0, 0.5], ["Ge", "1a", 0, 0, 0], ["Si", "2d", "1/3", "2/3", 0.5]], "relaxed_in": "r²SCAN", "starting_structure": "a calculated one from the Open Quantum Materials Database"}, "ground_state": {"method": "r²SCAN", "program": "our DFT code", "energy_above_hull_meV_per_atom": 97, "magnetic_order": "none"}, "notes_on_the_results": {"notes": ["Within 1.5 eV of the Fermi level the density of states, per eV and atom and averaged over about 0.1 eV, is highest (0.99) at the upper end of that range. Within 1.5 eV of the Fermi level it is lowest (0.18) at −0.20 eV."]}, "run_times": {"this_property": ["Our DFT code, r²SCAN single point with density of states (9 atoms, 360 k-points, 2,299-point k-mesh for the density of states): 94 s on 4 vCPUs (Intel Xeon)."]}}